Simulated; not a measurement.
{"formula": "La8FeRh2", "space_group": "C2/m", "property": "orbital make-up of the electronic states", "method": {"name": "r²SCAN, with Löwdin's projections of the states", "program": "our DFT code", "known_error": "In our tests on 61 crystals, our DFT code and VASP agreed within 0.05 eV on a centre and 1 point on a share nine times in ten, but another choice of orbitals often changes a share by 10 to 60% of itself, and typically moves a centre by 0.1 eV, or by 0.3 for an early metal's d and 0.7 for a metal's p."}, "notes": ["Our DFT code projects the states on free atoms' orbitals, made orthogonal by Löwdin's method, and our own script averages over energy, so counts and shares are approximate.", "The remaining notes are on the crystal's structure and ground state.", "r²SCAN puts the magnetic metals Cr, Fe and Co too low in energy beside many of their compounds, so one that has been made can seem unstable, most of all where that element is among its competing phases.", "r²SCAN can give a metal moments that are too large, or that the real one lacks, and can choose the wrong order."], "caution": "Some of these results are doubtful; see the notes after them.", "values": {"filled_shells": null, "shares_at_the_fermi_level_percent": null}, "structure": {"cell": {"a": 13.38, "b": 7.27, "c": 7.416, "beta": 91.52}, "sites": [["La", "4i", 0.203, 0, 0.8891], ["La", "4i", 0.2919, 0, 0.4043], ["La", "8j", 0.0366, 0.2463, 0.2495], ["Fe", "2a", 0, 0, 0], ["Rh", "4i", 0.1167, 0, 0.553]], "relaxed_in": "r²SCAN", "starting_structure": "a calculated one from the Alexandria database"}, "ground_state": {"method": "r²SCAN", "program": "our DFT code", "energy_above_hull_meV_per_atom": 142, "magnetic_order": "antiferromagnetic"}, "notes_on_the_results": {"notes": ["A run for this analysis departs from the ground state's: a moment differs by 0.25 μB. So one of the two isn't converged, or they are in different states. For that reason its figures, which follow, don't count as the crystal's values. Filled states per atom, of the shells that this analysis covers, with their centre, and in brackets their mean energies around the 10% and the 90% mark: La 5d, 2.2 electrons at −1.40 eV (−2.94 to −0.23); La 4f, 0.2 electrons at −1.52 eV (−2.98 to −0.20); Fe 3d, 7.0 electrons at −1.49 eV (−2.04 to −0.87); Rh 4d, 8.3 electrons at −2.71 eV (−3.29 to −1.80). Energies are from the Fermi level, and states are counted down to −12 eV, or −17 for La 5d. A shell may have gaps between its marks, and a little weight in a distant band can pull either one far out. The d shell of La is wide enough to take in part of its neighbours' states, so its count can be too high. The f shell of La is empty in the free atom, so what is counted in it is mixed in from other states, and depends much on the projection.", "A run for this analysis departs from the ground state's: a moment differs by 0.25 μB. So one of the two isn't converged, or they are in different states. For that reason its figures, which follow, don't count as the crystal's values. States at the Fermi level, per eV and per atom of each element: La 5d 0.858, La 4f 0.087, Fe 3d 0.648 and Rh 4d 0.212. So the states there are 68% La 5d, 7% La 4f, 6% Fe 3d, 4% Rh 4d and 14% in other orbitals. The d shell of La is wide enough to take in part of its neighbours' states, so its share can be too high. The f shell of La is empty in the free atom, so its share depends much on the projection. All the states, of both spins, per eV and atom: 0.917 at the Fermi level. Below it they average 0.994 over 0.3 eV and 1.106 over 1.5 eV, and above it 1.025 and 1.339. Within 1.5 eV of the Fermi level, and averaged over about 0.1 eV, that density is highest (1.76) at the upper end of that range. It is lowest (0.81) at −0.85 eV."]}, "run_times": {"this_property": ["Our DFT code, r²SCAN single point with density of states, 2 runs (22 atoms, 605-point k-mesh for the density of states, spin-polarised): 17 min (324 k-points) and 21 min (108 k-points) on 32 vCPUs."]}}